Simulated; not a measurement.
{"formula": "Ba2PrOsO6", "space_group": "Fm-3m", "property": "relaxed structure and formation energy", "method": {"name": "r²SCAN", "program": "our DFT code", "known_error": "On compounds of trivalent lanthanides with 4f in the core in our tests, it missed measured volumes by 1.5% and five formation enthalpies by 0.1 eV per atom on average. Its competing phases and elements may have used any of our builds. Put on one zero, their energies agreed within 0.13 meV per atom in nine of ten, but about one magnetic run in fifty ended in another state."}, "notes": ["A learned potential took the relaxation's first steps, and DFT finished it. No distortion of lower symmetry was looked for, except any that an order of spins or orbitals brings, so the crystal may be unstable against one.", "The values with spin–orbit coupling rest on a further run, with no atom moved and the spins started along c. All the others leave it out.", "The hull is built from a list of measured and predicted phases of these elements, in the same method. Most of those were relaxed by a learned potential and then loosely by DFT, which in a few left the potential's cell as it was.", "The formation energy is relative to bcc Ba, double hcp Pr, hcp Os and O₂ molecules.", "Our list of phases has no other structure of this formula, so none was compared.", "Pr is calculated as trivalent, with its 4f electrons held in the core, so their moment and levels are left out. Its PAW file is pslibrary's, regenerated with an added f projector that was set by agreement with VASP.", "Holding 4f in the core leaves false steps in formation energy from one lanthanide to the next. In our tests against measurement, and relative to La₂O₃, the sesquioxides in plain r²SCAN are bound too weakly by 0.4 eV for each Pr, 0.25 for Nd and 0.1 for Sm, and too strongly by up to 0.1 for Tb to Er and 0.2 for Tm. Gd's and Lu's, with 4f in the valence, are 0.15 and 0.2 too weak on that scale. The steps are smaller in alloys. The energy above the hull mostly cancels these steps. A frozen 4f shell overstates the lanthanides' contraction. In our r²SCAN tests against measured cells, insulators' volumes were typically 2% too large with Pr or Nd and 1 to 2% too small with Dy to Tm, against 0.5% too large with Y, La or Lu. Pr's filled 4f level can really lie above the anions' bands, and narrow the gap greatly. Pr₂O₃'s measured optical gap is 3.9 eV (quoted by Boust et al., arXiv:2110.00400), while in our test HSE06 gave 5.3 with Pr's 4f shell frozen.", "Its gap is called direct or indirect in the zone of the magnetic cell, which is twice as large as the crystal's primitive cell and folds its bands.", "Its values with spin–orbit coupling are our DFT code's without it, plus the changes that VASP finds in r²SCAN, since our DFT code can't add it with our PAW files that hold 4f electrons in the core.", "The magnetic orders were compared without spin–orbit coupling, which is strong on Os, and can change which is lowest.", "r²SCAN can choose the wrong magnetic order, or give one to a crystal that really has none."], "caution": "Some of these results are doubtful; see the notes after them.", "values": {"formation_energy_eV_per_atom": -2.64, "energy_above_hull_meV_per_atom": 0, "band_gap_eV": 0.73, "gap_is_direct": false, "least_direct_gap_eV": 0.98, "density_g_per_cm3": 7.39, "volume_Å3_per_atom": 15.76, "magnetic_order_without_4f_moments": "antiferromagnetic", "kind_of_order_is_decided_in_this_method": true, "net_moment_without_4f_moments_μB_per_formula_unit": 0.0, "formation_energy_with_spin_orbit_eV_per_atom": -2.633, "band_gap_with_spin_orbit_eV": 0.73, "dimensions_of_bonding": 3, "is_polar": false, "nearest_neighbours_Å": {"Os–O": 1.96, "Pr–O": 2.33, "Ba–O": 3.04}, "neighbours": {"Ba": "12 O at 3.04 Å [BaO₁₂ cuboctahedron]", "Pr": "6 O at 2.33 Å [PrO₆ octahedron]", "Os": "6 O at 1.96 Å [OsO₆ octahedron]", "O": "1 Os at 1.96 Å, 1 Pr at 2.33 Å and 4 Ba at 3.04 Å"}, "shortest_distances_of_other_pairs_Å": {"Ba–Pr": 3.71, "Ba–Os": 3.71}, "lowest_mixture_of_other_formulas": [{"formula": "Ba5Os2O10", "space_group": "Cc", "share_of_atoms": 0.546, "formation_energy_eV_per_atom": -2.366, "structure_is_by_analogy": true}, {"formula": "Pr2OsO5", "space_group": "I4/m", "share_of_atoms": 0.171, "formation_energy_eV_per_atom": -2.747, "structure_is_by_analogy": true}, {"formula": "Pr2O3", "space_group": "Ia-3", "share_of_atoms": 0.143, "formation_energy_eV_per_atom": -3.548, "structure_is_from": "the Materials Project"}, {"formula": "Ba11Os4O24", "space_group": "I4_1/a", "share_of_atoms": 0.139, "formation_energy_eV_per_atom": -2.364, "structure_is_from": "the Materials Project"}], "energy_above_that_mixture_meV_per_atom": -40}, "structure": {"cell": {"a": 8.575}, "sites": [["Ba", "8c", 0.25, 0.25, 0.25], ["Pr", "4a", 0, 0, 0], ["Os", "4b", 0.5, 0.5, 0.5], ["O", "24e", 0.2716, 0, 0]], "relaxed_in": "r²SCAN", "before_relaxation": {"source": "a calculated one from the Open Quantum Materials Database", "space_group": "Fm-3m", "cell": {"a": 8.582}, "sites": [["Ba", "8c", 0.25, 0.25, 0.25], ["Pr", "4a", 0, 0, 0], ["Os", "4b", 0.5, 0.5, 0.5], ["O", "24e", 0.27, 0, 0]]}}, "notes_on_the_results": {"notes": ["Through its 12 O, Ba shares faces with 6 Ba, 4 Pr and 4 Os, and corners with 12 Ba. Through its 6 O, Pr shares faces with 8 Ba, and corners with 6 Os. Through its 6 O, Os shares faces with 8 Ba, and corners with 6 Pr.", "The relaxed crystal is itself among the listed phases, one built by analogy with a form of Ba₂SmOsO₆.", "In VASP's r²SCAN, the gap with spin–orbit coupling is 0.78 eV, against 0.78 eV without it.", "Without a U, the gap in r²SCAN of a compound with moments on an open d shell can be several times too narrow."]}, "run_times": {"relaxation_and_ground_state": ["The learned potential PET-OMat, first guess at the structure, which DFT may not use (10 atoms): 9 s on 4 vCPUs (Intel Xeon).", "Our DFT code, r²SCAN single point, 9 runs: from 5 s (10 atoms, 5×5×5 k-mesh, light settings) to 46 s (20 atoms, 108 k-points, spin-polarised) on 4 vCPUs (Intel Xeon), summing to 2.9 min.", "Our DFT code, r²SCAN relaxation (10 atoms, 5×5×5 k-mesh, spin-polarised, 5 steps): 18 s on 4 vCPUs (Intel Xeon).", "Our DFT code, r²SCAN relaxation (20 atoms, 64 k-points, spin-polarised, 4 steps): 16 s on 16 vCPUs (Intel Xeon).", "Our DFT code, r²SCAN single point with band energies, 2 runs (20 atoms, 108 k-points, spin-polarised): 15 s (bands at 12 k-points) and 23 s (bands at 67 k-points) on 16 vCPUs (Intel Xeon)."]}}